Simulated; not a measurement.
{"formula": "Mg2Ni3In", "space_group": "P6_3/mmc", "property": "orbital make-up of the electronic states", "method": {"name": "r²SCAN, with Löwdin's projections of the states", "program": "our DFT code", "known_error": "In our tests on 61 crystals, our DFT code and VASP agreed within 0.05 eV on a centre and 1 point on a share nine times in ten, but another choice of orbitals often changes a share by 10 to 60% of itself, and typically moves a centre by 0.1 eV, or by 0.3 for an early metal's d and 0.7 for a metal's p."}, "notes": ["Our DFT code projects the states on free atoms' orbitals, made orthogonal by Löwdin's method, and our own script averages over energy, so counts and shares are approximate.", "A shell's centre is the mean energy of the middle 80% of its filled states, over all its element's atoms, and its marks are the means around their 10% and 90% points. Its count includes its share of the bonds, so a formally empty shell has one too.", "Energies are from the Fermi level, and states are counted down to −12 eV, or −17 for In 5s and In 5p. A shell may have gaps between its marks, so its centre is a mean and needn't be a level. Weight in a distant band can pull a mark far out, and the centre too.", "Densities of states are of both spins, and are converged to about 5%, except beside narrow peaks and in dips. Those at the Fermi level are averaged over about 0.1 eV, so beside a steep edge they take in its tail.", "The rest of the states lies in shells that aren't named, such as most elements' outer s, or in no orbital, as between the atoms. Most metals' empty p shells aren't projected on, so their neighbours' counts and shares take in part of that weight.", "These states are calculated without spin–orbit coupling, which would split In 5p."], "structure": {"cell": {"a": 5.102, "c": 7.937}, "sites": [["Mg", "4f", "1/3", "2/3", 0.0698], ["Ni", "6h", 0.8206, 0.6412, 0.25], ["In", "2a", 0, 0, 0]], "relaxed_in": "r²SCAN", "starting_structure": "a calculated one from the Alexandria database"}, "values": {"filled_shells": {"Ni 3d": {"electrons_per_atom": 9.0, "centre_eV": -1.63, "lower_mark_eV": -2.9, "upper_mark_eV": -0.6}, "In 5s": {"electrons_per_atom": 1.4, "centre_eV": -6.44, "lower_mark_eV": -8.5, "upper_mark_eV": -2.0}, "In 5p": {"electrons_per_atom": 2.9, "centre_eV": -3.49, "lower_mark_eV": -5.9, "upper_mark_eV": -1.0}}, "states_at_the_fermi_level_per_eV_per_atom": 0.55, "mean_states_per_eV_per_atom_in_ranges_from_the_fermi_level": {"−1.5 to 0 eV": 1.57, "−0.3 to 0 eV": 0.72, "0 to 0.3 eV": 0.51, "0 to 1.5 eV": 0.38}, "shares_at_the_fermi_level_percent": {"Ni 3d": 59, "In 5p": 11, "In 5s": 5, "the rest": 25}, "states_at_the_fermi_level_per_eV_per_atom_of_its_element": {"Ni 3d": 0.65, "In 5s": 0.15, "In 5p": 0.38}}, "ground_state": {"method": "r²SCAN", "program": "our DFT code", "energy_above_hull_meV_per_atom": 35, "magnetic_order": "none"}, "notes_on_the_results": {"notes": ["Within 1.5 eV of the Fermi level the density of states, per eV and atom and averaged over about 0.1 eV, is highest (2.29) at −0.80 eV. It stays above half of that from −2.83 to −0.53 eV, which reaches beyond those 1.5 eV. Within 1.5 eV of the Fermi level it is lowest (0.24) at +1.45 eV."]}, "run_times": {"this_property": ["Our DFT code, r²SCAN single point with density of states (12 atoms, 320 k-points, 2,025-point k-mesh for the density of states): 26 s on 16 vCPUs (AMD EPYC)."]}}